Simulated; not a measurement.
{"formula": "RbClO3", "space_group": "R3m", "property": "the optical frequencies, with the atoms that move in each", "method": {"name": "lattice dynamics at Γ, starting from the crystal as relaxed in vdW-DF2", "program": "VASP 6.6.1", "run_in": "vdW-DF2", "as_run": ["VASP calculated the vibrations at Γ from displacements in vdW-DF2, for the relaxed crystal."], "in_general": "The harmonic frequencies at the zone centre of the primitive cell are calculated in the ground state's own method and magnetic order, for a metal or an insulator. They leave out the longitudinal shift, anharmonicity and the rest of the zone, so they can't show that a crystal is stable. Against 15 or more crystals' measurements, r²SCAN's and HSE06's highest frequency was typically 2 or 3% off, more if soft. Our DFT code gives the force constants, or VASP the forces on displaced atoms, from which our own scripts take them. The scripts impose the crystal's symmetry and the acoustic sum rule, and find the modes."}, "notes": ["VASP calculated the vibrations at Γ from displacements in vdW-DF2, for the relaxed crystal."], "structure": {"cell": {"a": 6.149, "c": 8.345}, "sites": [["Rb", "3a", 0, 0, 0], ["Cl", "3a", 0, 0, 0.4707], ["O", "9b", 0.1339, 0.8661, 0.4005]], "relaxed_in": "vdW-DF2", "starting_structure": "a measured one from the Crystallography Open Database"}, "values": {"lowest_optical_vibration_at_Γ_in_cm⁻¹": 82, "highest_vibration_at_Γ_without_the_longitudinal_shift_in_cm⁻¹": 795}, "notes_on_the_results": {"notes": ["Optical vibrations at Γ in cm⁻¹, each with the element that has the largest share of its kinetic energy: 82 (49% Rb), 107 (×2, 49% Rb), 124 (100% O), 147 (×2, 95% O), 430 (×2, 88% O), 540 (73% O), 780 (×2, 61% O), 795 (69% O). In a polar crystal these are the transverse frequencies.", "Each element's frequency in cm⁻¹, if one of its atoms moved in every primitive cell, all in step, with the other atoms held, as a root mean square over sites and directions: Rb 70, Cl 519 and O 444. The root mean square of all the frequencies at Γ, with the three acoustic ones as zero, is 416 cm⁻¹."]}, "run_times": {"this_calculation": ["VASP, vdW-DF2 forces in one displaced cell for Γ phonons, 8 runs (5 atoms, 108 k-points): 36 to 61 s each on 16 vCPUs, summing to 6.1 min."]}}